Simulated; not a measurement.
{"formula": "Cu2PdBr8", "space_group": "C2/m", "property": "magnetic ground state among collinear orders", "method": {"name": "r²SCAN+U+rVV10 (U = 3 eV on Cu)", "program": "dft", "known_error": "It can choose the wrong order, or give one to a crystal that really has none, and on three antiferromagnets of divalent Cu in our tests, r²SCAN with a U made the strongest coupling 1.3 to 1.9 times the measured one. Its competing phases and elements may have used any of our builds. Put on one zero, their energies agreed within 0.13 meV per atom in nine of ten, but about one magnetic run in fifty ended in another state."}, "notes": ["In our tests on five chlorides and bromides, the gap in r²SCAN with a U was up to 1.5 eV too narrow."], "structure": {"cell": {"a": 10.472, "b": 10.035, "c": 6.314, "beta": 107.94}, "sites": [["Cu", "4i", 0.1755, 0, 0.6257], ["Pd", "2a", 0, 0, 0], ["Br", "4i", 0.2275, 0, 0.2899], ["Br", "4i", 0.4194, 0, 0.8124], ["Br", "8j", 0.0841, 0.1761, 0.798]], "relaxed_in": "r²SCAN+U+rVV10 (U = 3 eV on Cu)", "starting_structure": "a calculated one from the Alexandria database"}, "values": {"magnetic_order": "none", "kind_of_order_is_decided_in_this_method": true, "net_moment_μB_per_formula_unit": 0.0}, "ground_state": {"method": "r²SCAN+U+rVV10", "program": "dft", "energy_above_hull_meV_per_atom": 97}, "notes_on_the_results": {"notes": ["No lower state came from starting with parallel or opposed spins."]}}